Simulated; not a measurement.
{"material": "amorphous Si₈₈Al₁₂ oxynitride with 74% N", "family": "silicate glasses and oxynitrides", "design": {"base": "Si", "second": "Al", "second_percent": 12, "third": null, "third_percent": 0, "fourth": null, "fourth_percent": 0, "nitrogen": 74}, "nominal_atomic_percent": {"Al": 4.97, "N": 43.37, "O": 15.24, "Si": 36.42}, "method": "One cell of this glass, which learned potentials quenched from the melt and DFT then relaxed. One cell's values scatter about the glass's. Springs kept the hot anions from pairing. So fast a quench leaves more disorder than a real glass has, and the composition may really crystallise or unmix. VASP then calculated the cells in r²SCAN+rVV10 at one k-point, without spin. A cell counts as relaxed if no force is over 0.15 eV/Å. A learned potential proposes how the ions follow a strain or a field, and directions in which it slides are pinned. That can leave one cell's modulus a fifth too high. The moduli are Voigt's averages, an upper bound. Neighbours are counted within 1.32 times the cation's usual distance to its three nearest anions, and their means are over the cations. The mean bond length averages each kind of bond's median. The formation energy is from the elements' crystals and molecules, whose runs had their own cutoff and k-meshes, with no correction. The electrons' responses are plain r²SCAN's. The spectrum is of independent electrons on a finer mesh, with the empty bands raised by HSE06's shift. Tauc's line is fitted where α is 30,000 to 200,000 per cm, and no gap is given where it ends well below the cells' lowest transitions. The index is at 633 nm, from ε∞ in a finite field, with that spectrum's dispersion.", "check_against_measurements": {"summary": "Against measurements on dense films and bulk glasses of oxides and oxynitrides, this method's mean error, and its root-mean-square error in a change, were: density 1% low and 5% (45 cases); Young's modulus 18% low and 21% (29 cases); index 1% high and 3% (34 cases); dielectric constant κ 3% low and 37% (76 cases); Tauc gap 13% low and 23% (31 cases, and 1 with no value). Over amorphous materials of all sorts, they were 1% high and 2% for 50 bond lengths, and 1% high and 13% for 53 coordination numbers. No formation energy or thermal conductivity was compared.", "properties": {"density": {"bar": "met", "least_change_taken_as_resolved": "12%"}, "Young's modulus": {"bar": "missed, with an error in a change of 21% (23% among films), against a bar of 11% and 64% for predicting no change", "least_change_taken_as_resolved": "26%"}, "refractive index": {"bar": "missed, with an error in a change of 4.1% among films, against a bar of 3.5% and 19% for predicting no change", "least_change_taken_as_resolved": "7%"}, "dielectric constant κ": {"bar": "missed, with an error in a change of 37% (45% among films), against a bar of 15% and 90% for predicting no change", "least_change_taken_as_resolved": "45%"}, "Tauc gap": {"bar": "missed, with an error in a change of 23%, against a bar of 9% and 39% for predicting no change", "least_change_taken_as_resolved": "26%"}, "mean bond length": {"bar": "missed, with an error in a change of 2.7% among films, against a bar of 2% and 22% for predicting no change", "least_change_taken_as_resolved": "4%"}, "mean coordination number": {"bar": "missed, with an error in a change of 13% (15% among films), against a bar of 10% and 69% for predicting no change", "least_change_taken_as_resolved": "17%"}}}, "atoms_in_the_cell": {"Al": 5, "N": 43, "O": 15, "Si": 36}, "density_g_per_cm3": 2.922, "youngs_modulus_gpa": 189.935, "mean_coordination": 4.024, "mean_bond_length_angstrom": 1.734, "formation_energy_ev_per_atom": -1.535, "static_dielectric_constant": 8.021, "refractive_index": 1.897, "tauc_gap_ev": 5.33, "bulk_modulus_gpa": 125.657, "shear_modulus_gpa": 76.091, "electronic_dielectric_constant": 3.517, "hse06_gap_between_levels_at_gamma_ev": 4.755, "failures": [], "structure_from_the_learned_potential": {"cubic_cell_side_angstrom": 10.44, "positions_angstrom": {"Al": [[4.411, 8.065, 6.425], [2.582, 5.953, 9.452], [8.578, 0.323, 8.925], [3.994, 10.111, 2.772], [5.938, 5.852, 5.137]], "N": [[1.1, 2.517, 3.619], [2.376, 6.016, 7.634], [9.632, 6.374, 0.663], [1.51, 0.982, 8.125], [10.147, 4.9, 4.434], [5.948, 9.313, 6.055], [0.096, 8.878, 1.792], [6.819, 6.411, 0.997], [7.005, 6.315, 8.969], [3.03, 8.842, 1.854], [0.54, 7.239, 5.849], [1.24, 3.377, 6.403], [1.409, 4.735, 10.11], [2.816, 10.36, 9.966], [3.707, 2.912, 10.202], [8.283, 2.875, 5.204], [7.59, 5.463, 5.831], [7.972, 1.775, 9.828], [2.69, 8.813, 6.985], [3.927, 8.651, 4.608], [7.356, 3.766, 7.736], [4.932, 8.351, 10.084], [3.412, 0.592, 6.126], [0.978, 7.036, 3.046], [5.748, 3.935, 4.811], [10.414, 1.064, 5.617], [10.16, 0.936, 2.483], [10.046, 10.407, 10.071], [3.607, 1.303, 2.007], [2.164, 5.14, 4.886], [7.558, 4.823, 3.17], [5.714, 1.934, 6.194], [5.541, 0.709, 0.129], [4.692, 10.399, 8.147], [4.899, 3.929, 2.197], [6.112, 7.155, 3.823], [1.173, 2.034, 0.447], [8.172, 0.499, 6.997], [6.911, 2.062, 2.293], [8.874, 4.432, 9.847], [1.679, 9.937, 4.008], [5.783, 9.994, 3.189], [7.222, 9.426, 8.797]], "O": [[6.281, 3.5, 0.053], [9.778, 2.422, 8.079], [8.025, 10.133, 1.621], [4.448, 5.58, 10.188], [2.356, 7.575, 9.96], [8.396, 8.219, 6.56], [3.582, 2.592, 4.259], [9.251, 5.992, 7.689], [0.302, 8.042, 8.103], [10.162, 3.837, 1.656], [8.613, 7.288, 2.938], [8.061, 0.348, 4.273], [3.813, 3.834, 6.703], [5.036, 6.503, 6.464], [2.43, 3.79, 1.903]], "Si": [[2.424, 4.689, 6.542], [5.715, 9.819, 9.43], [7.424, 9.418, 7.076], [0.556, 1.972, 7.05], [9.983, 7.299, 2.056], [3.576, 2.879, 2.666], [5.099, 0.419, 6.554], [0.418, 2.418, 2.007], [7.698, 5.461, 7.558], [1.545, 8.662, 2.69], [2.775, 9.669, 5.318], [3.9, 1.215, 0.325], [6.365, 3.584, 3.066], [9.649, 10.217, 1.309], [2.161, 3.388, 0.311], [4.499, 2.969, 5.518], [8.106, 5.921, 10.322], [8.698, 1.193, 5.529], [1.007, 3.796, 4.739], [0.85, 6.214, 4.523], [4.841, 4.053, 0.462], [6.743, 1.954, 0.497], [2.963, 0.038, 7.864], [8.46, 3.086, 8.883], [6.906, 3.225, 6.152], [8.52, 4.561, 4.647], [5.76, 6.809, 10.112], [1.588, 7.487, 7.22], [7.21, 6.485, 2.696], [7.211, 0.44, 2.871], [5.634, 8.718, 4.28], [9.695, 7.388, 7.001], [10.266, 4.81, 0.327], [1.112, 0.685, 9.803], [3.259, 8.707, 0.187], [0.614, 0.907, 4.01]]}}, "structure_relaxed_by_dft": {"cubic_cell_side_angstrom": 10.415, "positions_angstrom": {"Al": [[4.401, 8.041, 6.418], [2.577, 5.943, 9.435], [8.559, 0.319, 8.899], [3.992, 10.093, 2.757], [5.921, 5.831, 5.133]], "N": [[1.097, 2.513, 3.606], [2.374, 6.002, 7.62], [9.598, 6.364, 0.657], [1.514, 0.986, 8.109], [10.134, 4.893, 4.421], [5.928, 9.287, 6.052], [0.101, 8.858, 1.782], [6.795, 6.404, 0.993], [6.986, 6.304, 8.941], [3.031, 8.821, 1.853], [0.552, 7.231, 5.835], [1.248, 3.366, 6.391], [1.4, 4.726, 10.075], [2.807, 10.335, 9.939], [3.698, 2.904, 10.174], [8.272, 2.864, 5.176], [7.588, 5.464, 5.803], [7.955, 1.767, 9.81], [2.687, 8.795, 6.986], [3.914, 8.619, 4.609], [7.337, 3.753, 7.704], [4.911, 8.338, 10.046], [3.397, 0.588, 6.112], [0.983, 7.014, 3.033], [5.734, 3.925, 4.8], [10.398, 1.061, 5.606], [10.132, 0.932, 2.472], [10.016, 10.379, 10.042], [3.589, 1.3, 2.005], [2.174, 5.13, 4.882], [7.548, 4.812, 3.153], [5.706, 1.914, 6.151], [5.53, 0.703, 0.144], [4.681, 10.41, 8.14], [4.883, 3.927, 2.193], [6.09, 7.125, 3.813], [1.165, 2.026, 0.447], [8.155, 0.499, 6.978], [6.892, 2.052, 2.302], [8.845, 4.423, 9.815], [1.658, 9.897, 4.003], [5.767, 9.969, 3.191], [7.203, 9.4, 8.772]], "O": [[6.267, 3.488, 0.062], [9.749, 2.414, 8.059], [7.997, 10.102, 1.611], [4.43, 5.568, 10.162], [2.334, 7.566, 9.925], [8.375, 8.196, 6.531], [3.569, 2.59, 4.254], [9.24, 5.968, 7.666], [0.288, 8.028, 8.092], [10.13, 3.835, 1.65], [8.594, 7.28, 2.933], [8.057, 0.325, 4.263], [3.812, 3.811, 6.709], [5.03, 6.482, 6.468], [2.422, 3.793, 1.894]], "Si": [[2.425, 4.675, 6.536], [5.702, 9.806, 9.409], [7.408, 9.392, 7.056], [0.556, 1.967, 7.035], [9.963, 7.284, 2.051], [3.56, 2.876, 2.662], [5.084, 0.418, 6.54], [0.408, 2.414, 1.999], [7.68, 5.45, 7.528], [1.545, 8.64, 2.684], [2.759, 9.634, 5.308], [3.891, 1.216, 0.323], [6.349, 3.581, 3.061], [9.622, 10.188, 1.3], [2.15, 3.383, 0.305], [4.487, 2.955, 5.51], [8.078, 5.905, 10.295], [8.686, 1.186, 5.512], [1.015, 3.786, 4.726], [0.863, 6.201, 4.51], [4.826, 4.044, 0.461], [6.73, 1.943, 0.508], [2.961, 0.042, 7.855], [8.431, 3.077, 8.861], [6.891, 3.197, 6.128], [8.508, 4.554, 4.63], [5.743, 6.802, 10.083], [1.585, 7.473, 7.224], [7.194, 6.468, 2.69], [7.194, 0.431, 2.87], [5.616, 8.686, 4.271], [9.675, 7.364, 6.973], [10.236, 4.805, 0.317], [1.103, 0.683, 9.779], [3.242, 8.69, 0.184], [0.611, 0.902, 3.997]]}}, "run_times": ["melt and quench on the learned potential PET-MAD-S 1.6 (with VASP's single points, to correct its pressure), 6 runs (99 atoms): 2,398 to 2,985 s each on 4 vCPUs (Intel Xeon).", "r²SCAN+rVV10 relaxation in VASP, 6 runs (99 atoms): 193 to 368 s each on 16 vCPUs (AMD EPYC, Intel Xeon).", "r²SCAN response to a field in VASP, 4 runs (99 atoms): 392 to 1,168 s each on 16 vCPUs (AMD EPYC, Intel Xeon).", "r²SCAN+rVV10 force constants in VASP, 4 runs (99 atoms): 340 to 812 s each on 16 vCPUs (AMD EPYC, Intel Xeon).", "r²SCAN+rVV10 elastic constants in VASP, 6 runs (99 atoms): 433 to 1,056 s each on 16 vCPUs (AMD EPYC, Intel Xeon).", "HSE06 levels in VASP, 4 runs (99 atoms): 129 to 146 s each on 16 vCPUs (AMD EPYC).", "r²SCAN optical spectrum in VASP, 4 runs (99 atoms): 370 to 537 s each on 16 vCPUs (AMD EPYC, Intel Xeon)."]}